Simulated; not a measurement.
{"title": "A matched pair for the selective deposition of Mo: MoO₂Cl₂, with SiMe₃(NMe₂) as the inhibitor, on Ir(111) and on HfO₂", "precursor": "MoO₂Cl₂ [dichlorodioxomolybdenum]", "inhibitor": "SiMe₃(NMe₂) [(dimethylamino)trimethylsilane]", "co-reactant": "H₂ [hydrogen]", "series": ["Selective deposition: MoO₂Cl₂ [dichlorodioxomolybdenum], after SiMe₃(NMe₂) [(dimethylamino)trimethylsilane], on two surfaces. The first is each member in turn, and the second is amorphous HfO₂ with 6.7 OH per nm²"], "method": "Plane-wave PAW DFT, on periodic slabs. Learned potentials quenched any glass and proposed the poses and paths, and r²SCAN+rVV10 refined the lowest, so it gives the structures, bond lengths and charges. The other functionals' energies are single points on those structures, with hybrids only where the slab has a gap. A lower pose or path may exist, and only a few sorts of first reaction were searched. On a layer those were up to three sorts at what is left of the surface, and one attack on the inhibitor.", "known_errors": "Such calculations failed our test of whether they predict a measured selectivity. A kinetic rule, which we fixed beforehand, turned their energies into a call of growth on one surface, on the other, or with no selectivity. It was right for 22 of 50 published cases (44%), where always saying “no selectivity” is right for 25. Of the 25 selective cases it got 6 and had 3 backwards, and it called 9 of the other 25 selective. Where all the functionals agreed it was right for 19 of 38. On 24 further cases it got 11, as does that same guess. This tests the slabs, the energies and that rule together, and says nothing of any one energy's accuracy. The simpler comparisons of rates that are given here weren't tested themselves, and neither they nor the methods' agreement should be read as a forecast of whether or where a film grows. Each surface is one small, ideal patch, which is taken to stay as it is. A rate is that of the most reactive site that was found, however scarce, so a face with few such sites can seem as reactive as one with many. Steps, grain boundaries, dirt, later reactions, the precursor's decomposition in the gas and the growth of nuclei are left out, so a ratio of first steps' rates isn't a film's selectivity. This method's transition states missed our check against measurements: r²SCAN+rVV10 put 18 of 19, mostly of small molecules on silicon and metals, lower against the gas than experiments do, and was off by 0.38 eV on average (76% of their mean size, or 3.7 decades in a rate at 250 °C), and rev-vdW-DF2 by 0.30 eV (59%). A second check judged r²SCAN+rVV10's mean errors by pass marks that we fixed beforehand. Its measurements are mostly of small molecules, and its desorptions mostly of weakly bound ones, near 200 K. The 55 free-energy barriers to desorption from metals were 22% off, mostly too high, which passes, but is no better than guessing one value for all (rev-vdW-DF2 was 30% off, mostly too low, and misses). Without Au and Ag r²SCAN+rVV10's error is 32%, which would miss. The 31 on bare oxides and graphite were 18% off, which passes (rev-vdW-DF2 was 29% off, and misses). The 20 prefactors of desorption were 1.5 decades off, mostly too high, which only just passes, but is no better than guessing one value for all. The 16 free-energy barriers to a first reaction on metals were 26% off, mostly too low, which misses (rev-vdW-DF2 was 26% off, mostly too low, and misses). The 14 free-energy barriers to a layer's decomposition on metals were 51% off, mostly too high, which misses, and is no better than guessing one value for all (rev-vdW-DF2 was 50% off, and misses). The worst was four times too high, in a perfect layer that left its fragments no free site, and 3 more layers gave no value. The 10 chances that a precursor reacts at a collision were 4.2 decades off, too high in 8, which misses, and is no better than guessing one value for all (rev-vdW-DF2 was 4.0 decades off, too high in 8, and misses). About half of those references are our estimates from the dose that saturates a face, whereas the calculation is for its best site. The 12 chances that H₂ or CH₄ reacts at a collision with a metal were 1.6 decades off, too high in 12, which passes (rev-vdW-DF2 was 1.0 decades off, too high in 10, and passes). The 43 full layers' densities were 27% off, which misses. On metals the outcome was right for 42 of 43 molecules that react on heating, and 18 of 27 that leave whole, which misses. Another 5 of its slowest cases hadn't ended. No rate was checked for a precursor of Mo, Ru or Hf, on a native oxide, or for any precursor on a layer. ", "definitions": "Energies are electronic ones, in eV, with no zero-point term. A binding energy, a top and a reaction energy count from the surface and the molecule apart, and are negative where they lie lower. A reaction's top is its highest saddle, or what stands in for one, and its products may lie higher still. Its barrier is that top above the whole molecule's bound state, as it's given. No barrier was searched between that state and the gas or a path's start, so the desorption barrier is taken as the binding's size. A reaction's values are those of the site where its path was followed, and its product may lie lower at another. A table of the fastest reaction's rates takes each method's own fastest at each temperature. But on a layer each reaction's way in from the gas was followed too, and gives the top where it's the harder step. A layer's loss counts from the intact layer, with any co-reactant apart. It's that of one of the better-held molecules, so a weaker one may go sooner, and the last ones later. A method that has no value for it is given r²SCAN+rVV10's in the fates. Those and the uptakes are a freshly dosed layer's, before any co-reactant. A star marks what is bound to the surface, and ·H a molecule or ligand that has taken up a hydrogen.", "rates": {"about": "Rates are by transition-state theory, from each named method's energies on r²SCAN+rVV10's structures, with a value for each temperature. The spread is the range of the methods' logarithms. rev-vdW-DF2 and optB88-vdW are close kin, so their agreement shows little. Gases are ideal, with their translation, rigid rotation, symmetry number and spin. Calculated vibrations are r²SCAN+rVV10's harmonic ones, of the whole molecule and of the surface's light atoms that it engages. A small imaginary one counts as real, and any under 50 cm⁻¹ is raised to that. Vibrations from the clean face are r²SCAN+rVV10's harmonic ones for the same sort of state without the inhibitor, so they leave out any entropy that crowding takes. Estimated vibrations come from a rule of ours, which turns a gas's rigid motions into soft vibrations and is fitted to calculated ones, so their prefactors are only typical ones. On 919 calculated states, most of them outside that fit, it misses the free energy's thermal part by 12% on average (about 13-fold in a rate at 280 °C), and by far more with bulky ligands, so it's shifted to match a like calculated state where there is one. Every site is taken to cover 0.2 nm², to match the calculated one, to ignore its neighbours and to trap each molecule that strikes it while it's empty. Desorption follows from that by detailed balance. “At once” marks a constant over kT/h, about 10¹³ s⁻¹, where this theory fails and no spread is given. A reaction's rate is how fast an unreacted site is converted for good, if that were its only reaction. A product can fall back until its by-product leaves, or until a further step uses it up, which is assumed to take a second. Only the time that a site spends unreacted is counted, so a rate can exceed that step's. A layer's group that leaves as a molecule counts as lost only once it's in the gas. An H atom that splits off an arriving molecule on a metal is assumed not to return. The rate includes the wait for a molecule, so it can't exceed the collisions, and methods that all reach that limit may still differ on the barrier. Tunnelling, other conformers and a weakly bound molecule's free gliding are left out, so the spread isn't the whole error. These are single steps on an ideal face, and not rates of growth.", "celsius": [250, 400, 550], "pressures_Pa": {"precursor": 10, "inhibitor": 100, "co-reactant": 100}}, "surfaces": {"Ir(111)": {"is": "bare Ir(111)", "work_function_eV": {"r²SCAN+rVV10": 5.63}}, "HfO₂": {"is": "amorphous HfO₂ with 6.7 OH per nm²", "note": "This is one patch of 1.2 nm² of one glass, whose sites differ from each other and from other patches'.", "slab's_band_edges_from_the_vacuum_eV": {"r²SCAN+rVV10": {"highest_filled": -5.69, "lowest_empty": -1.4}, "HSE06-D3(BJ)": {"highest_filled": -6.39, "lowest_empty": -1.07}}}}, "precursor_on_the_clean_surfaces": {"Ir(111)": {"doubts": ["Some of these results are doubtful; see the notes after them."], "whole_molecule": {"held_by": "3 bonds between its Mo and the face's Ir, 2 bonds between its Cl and the face's Ir and 1 bond between its O and the face's Ir", "shortest_distances_Å": {"its Mo to the face's Ir": 2.45, "its Cl to the face's Ir": 2.38, "its O to the face's Ir": 2.05}, "its_most_stretched_bond": "Mo–Cl, by 21%", "bader_charge_of_the_bound_molecule_e": -0.43, "binding_energy_eV": {"r²SCAN+rVV10": -2.33, "rev-vdW-DF2": -1.79, "optB88-vdW": -1.77, "spread": "0.56 eV (24%)"}, "vibrations": "calculated", "desorption": {"log10_prefactor_per_second_at_400_C": 17.7, "log10_rate_constant_per_second": {"r²SCAN+rVV10": [-3.5, 1.3, 4.3], "rev-vdW-DF2": [1.7, 5.3, 7.6], "optB88-vdW": [2.0, 5.5, 7.7], "spread": [5.5, 4.2, 3.4]}}}, "fastest_reaction_by_r²SCAN+rVV10_at_400_C": {"equation": "MoO₂Cl₂ → MoO₂Cl* + Cl*", "doubts": ["Some of these results are doubtful; see the notes after them."], "sort": "scission of its Mo–Cl bond", "lengths_at_its_top_Å": {"Mo–Cl, parting": 3.6}, "bader_charge_of_the_gas's_atoms_at_its_end_e": -0.54, "reaction_energy_eV": {"r²SCAN+rVV10": -2.62, "rev-vdW-DF2": -1.99, "optB88-vdW": -1.92, "spread": "0.70 eV (27%)"}, "vibrations": "calculated", "notes_on_the_results": {"doubts": ["By r²SCAN+rVV10 at 400 °C its product mostly falls back, so its rate rests on the assumed further step, and would be higher if that is quicker, as when its parts move apart on the metal or one of them desorbs.", "One of its bonds parts where no saddle was located, so its saddle is that of another stage."]}}, "notes_on_the_results": {"doubts": ["The bound molecule has a bond far longer than in the gas (Mo–Cl, by 21%), so it's only loosely called whole."]}}, "HfO₂": {"cell": "1.19 nm², 105 atoms before the gas, 1×1 k-points and 540 eV", "doubts": ["Some of these results are doubtful; see the notes after them."], "whole_molecule": {"held_by": "2 bonds between its Mo and the face's O, 1 bond between its O and the face's Hf, 1 hydrogen bond between its Cl and the face's H and 1 hydrogen bond between its O and the face's H", "shortest_distances_Å": {"its Mo to the face's O": 2.07, "its O to the face's Hf": 2.21, "its Cl to the face's H": 2.14}, "its_most_stretched_bond": "Mo–Cl, by 9%", "bader_charge_of_the_bound_molecule_e": -0.22, "binding_energy_eV": {"r²SCAN+rVV10": -1.92, "rev-vdW-DF2": -1.5, "optB88-vdW": -1.7, "HSE06-D3(BJ)": -1.88, "ωB97M-V": -1.86, "spread": "0.42 eV (22%)"}, "vibrations": "calculated", "desorption": {"log10_prefactor_per_second_at_400_C": 18.1, "log10_rate_constant_per_second": {"r²SCAN+rVV10": [0.8, 4.7, 7.1], "rev-vdW-DF2": [4.8, 7.8, 9.7], "optB88-vdW": [3.0, 6.4, 8.5], "HSE06-D3(BJ)": [1.3, 5.0, 7.4], "ωB97M-V": [1.4, 5.1, 7.5], "spread": [4.0, 3.1, 2.6]}}}, "fastest_reaction_by_r²SCAN+rVV10_at_400_C": {"equation": "O–H* + MoO₂Cl₂ → O–MoO₂Cl* + HCl", "doubts": ["Some of these results are doubtful; see the notes after them."], "sort": "exchange of its Cl with the face's O–H", "lengths_at_its_top_Å": {"O–H, parting": 1.37, "H–Cl, forming": 1.44, "Mo–O, forming": 1.89}, "reaction_energy_with_the_by_product_in_the_gas_eV": {"r²SCAN+rVV10": -1.02, "rev-vdW-DF2": -0.77, "optB88-vdW": -0.89, "HSE06-D3(BJ)": -1.1, "ωB97M-V": -1.01, "spread": "0.33 eV (32%)"}, "the_same_with_the_product_settled_to_a_lower_form_which_the_rates_do_not_use_eV": {"r²SCAN+rVV10": -1.22, "rev-vdW-DF2": -0.93, "optB88-vdW": -1.05, "HSE06-D3(BJ)": -1.31, "ωB97M-V": -1.21, "spread": "0.38 eV (31%)"}, "desorption_barrier_of_the_by_product_eV": {"r²SCAN+rVV10": 0.36, "rev-vdW-DF2": 0.33, "optB88-vdW": 0.36, "HSE06-D3(BJ)": 0.38, "ωB97M-V": 0.28, "spread": "0.10 eV (28%)"}, "vibrations": "calculated", "log10_prefactor_per_second_at_400_C": 12.4, "notes_on_the_results": {"doubts": ["An approximate top stands in for its transition state, so its rate is rough.", "Its top is a saddle that a separate search of ours found, and wasn't converged again here."]}}, "other_reactions": [{"equation": "MoO₂Cl₂ → MoO₂Cl* + Cl*", "doubts": ["Some of these results are doubtful; see the notes after them."], "r²SCAN+rVV10": {"reaction_energy_eV": -1.87}, "notes_on_the_results": {"doubts": ["At 400 °C its product mostly falls back.", "One of its bonds parts where no saddle was located, so its saddle is that of another stage.", "Its saddle is very loose, or another motion's."]}}, {"equation": "O–H* + MoO₂Cl₂ → O–MoOCl₂(OH)*", "doubts": ["Some of these results are doubtful; see the notes after them."], "r²SCAN+rVV10": {"reaction_energy_eV": -1.96}, "notes_on_the_results": {"doubts": ["At 400 °C its product mostly falls back.", "Its reaction energy is that of a lower form of the product, to which no way was calculated."]}}], "notes_on_the_results": {"doubts": ["D3's coefficients for Mo switch near these structures, by a step of about 0.09 eV for each such atom, so HSE06-D3(BJ)'s values are less sure."]}}}, "inhibitor_on_the_clean_surfaces": {"Ir(111)": {"whole_molecule": {"held_by": "1 bond between its N and the face's Ir", "shortest_distances_Å": {"its N to the face's Ir": 2.31}, "its_most_stretched_bond": "Si–N, by 6%", "bader_charge_of_the_bound_molecule_e": 0.18, "binding_energy_eV": {"r²SCAN+rVV10": -1.42, "rev-vdW-DF2": -1.08, "optB88-vdW": -1.17, "spread": "0.34 eV (24%)"}, "vibrations": "calculated", "desorption": {"log10_prefactor_per_second_at_400_C": 18.5, "log10_rate_constant_per_second": {"r²SCAN+rVV10": [5.8, 8.7, 10.4], "rev-vdW-DF2": [9.0, 11.2, 12.5], "optB88-vdW": [8.2, 10.6, 12.0], "spread": [3.2, 2.5, 2.1]}}}, "fastest_reaction_by_r²SCAN+rVV10_at_400_C": {"equation": "SiMe₃(NMe₂) → C₅H₁₄NSi* + H*, by C–H scission", "doubts": ["Some of these results are doubtful; see the notes after them."], "sort": "scission of one of its C–H bonds", "lengths_at_its_top_Å": {"C–H, parting": 1.39}, "bader_charge_of_the_gas's_atoms_at_its_end_e": -0.09, "reaction_energy_eV": {"r²SCAN+rVV10": -1.91, "rev-vdW-DF2": -1.47, "optB88-vdW": -1.49, "spread": "0.44 eV (23%)"}, "vibrations": "calculated", "log10_prefactor_per_second_at_400_C": 11.7, "notes_on_the_results": {"doubts": ["By r²SCAN+rVV10 at 400 °C its H could return within a second, so its rate holds only if that H is carried off.", "Its reaction energy is that of a lower form of the product, to which no way was calculated."]}}, "other_reactions": [{"equation": "SiMe₃(NMe₂) → SiMe₃* + NMe₂*", "doubts": ["Some of these results are doubtful; see the notes after them."], "r²SCAN+rVV10": {"reaction_energy_eV": -1.8}, "notes_on_the_results": {"doubts": ["At 400 °C its product mostly falls back.", "Its reaction energy is that of a lower form of the product, to which no way was calculated."]}}]}, "HfO₂": {"cell": "1.19 nm², 105 atoms before the gas, 1×1 k-points and 540 eV", "whole_molecule": {"held_by": "1 bond between its N and the face's Hf", "shortest_distances_Å": {"its N to the face's Hf": 2.73}, "its_most_stretched_bond": "Si–N, by 4%", "bader_charge_of_the_bound_molecule_e": 0.02, "binding_energy_eV": {"r²SCAN+rVV10": -1.17, "rev-vdW-DF2": -0.89, "optB88-vdW": -1.18, "HSE06-D3(BJ)": -1.27, "ωB97M-V": -1.31, "spread": "0.42 eV (36%)"}, "vibrations": "calculated", "desorption": {"log10_prefactor_per_second_at_400_C": 19.1, "log10_rate_constant_per_second": {"r²SCAN+rVV10": [9.3, 11.5, 12.9], "rev-vdW-DF2": [12.1, "at once", "at once"], "optB88-vdW": [9.3, 11.5, 12.8], "HSE06-D3(BJ)": [8.4, 10.8, 12.3], "ωB97M-V": [8.0, 10.5, 12.0], "spread": [4.1, null, null]}}}, "fastest_reaction_by_r²SCAN+rVV10_at_400_C": {"equation": "O–H* + SiMe₃(NMe₂) → O–SiMe₃* + HNMe₂", "sort": "exchange of its NMe₂ with the face's O–H", "lengths_at_its_top_Å": {"O–H, parting": 1.67, "H–N, forming": 1.04, "Si–O, forming": 1.85}, "reaction_energy_with_the_by_product_in_the_gas_eV": {"r²SCAN+rVV10": -0.96, "rev-vdW-DF2": -0.85, "optB88-vdW": -0.94, "HSE06-D3(BJ)": -1.02, "ωB97M-V": -0.95, "spread": "0.17 eV (18%)"}, "desorption_barrier_of_the_by_product_eV": {"r²SCAN+rVV10": 0.95, "rev-vdW-DF2": 0.84, "optB88-vdW": 1.01, "HSE06-D3(BJ)": 0.97, "ωB97M-V": 0.93, "spread": "0.17 eV (18%)"}, "vibrations": "calculated", "log10_prefactor_per_second_at_400_C": 11.7}, "other_reactions": [{"equation": "SiMe₃(NMe₂) → SiMe₃* + NMe₂*, with further changes of bonds", "doubts": ["Some of these results are doubtful; see the notes after them."], "r²SCAN+rVV10": {"reaction_energy_eV": -1.41}, "notes_on_the_results": {"doubts": ["Bonds other than its own changed too, and the energies include that.", "Its reaction energy is that of a lower form of the product, to which no way was calculated."]}}]}}, "inhibitor_layers": {"Ir(111)": {"form": "a layer of SiC₅H₁₄N from SiMe₃(NMe₂), held by C–Ir and N–Ir bonds (SiMe₃(NMe₂) → SiC₅H₁₄N* + ½ H₂)", "molecules_in_the_cell": 3, "molecules_per_nm2": 1.9, "height_Å": 5.5, "bonds_to_the_face": {"C–Ir": {"for_each_molecule": 1.0, "mean_Å": 2.11}, "N–Ir": {"for_each_molecule": 1.0, "mean_Å": 2.27}}, "share_of_the_face_hidden_from_above": 0.81, "widest_opening_from_above_Å": 1.9, "widest_opening_with_one_missing_Å": 7.8, "energy_of_adding_the_first_eV": {"r²SCAN+rVV10": -1.4, "rev-vdW-DF2": -1.06, "optB88-vdW": -1.09, "spread": "0.34 eV (24%)"}, "loss_by_heat": {"equation": "SiC₅H₁₄N* → SiC₄H₁₂N* + CH* + H*", "doubts": ["Only the scission of one of each molecule's Si–C bonds was searched. Its other bonds may part far sooner.", "Some of these results are doubtful; see the notes after them."], "reaction_energy_eV": {"r²SCAN+rVV10": -1.08, "rev-vdW-DF2": -0.91, "optB88-vdW": -0.75, "spread": "0.33 eV (31%)"}, "vibrations": "calculated and estimated", "log10_rate_of_crossing_its_top_per_molecule_per_second": {"r²SCAN+rVV10": [9.2, 10.1, 10.6], "rev-vdW-DF2": [9.0, 9.9, 10.5], "optB88-vdW": [7.9, 9.0, 9.8], "spread": [1.3, 1.1, 0.8]}, "notes_on_the_results": {"doubts": ["By r²SCAN+rVV10 at 400 °C its product mostly falls back, so its rate of crossing is an upper limit on its decomposing by this path.", "Bonds other than its own changed too, and the energies include that.", "In SiC₅H₁₄N* → SiC₄H₁₂N* + CH* + H* nothing was followed to the gas. Its products lie where the path ended, which may be far above their lowest places. So the molecule may decompose nearly as fast as it crosses that top."]}}}, "HfO₂": {"height_Å": 3.5, "bonds_to_the_face": {"Si–O": {"for_each_molecule": 1.0, "mean_Å": 1.66}}, "share_of_the_face_hidden_from_above": 0.76, "widest_opening_from_above_Å": 3.5, "widest_opening_with_one_missing_Å": 5.1, "face's_protons_left_in_the_cell": {"O–H": 5}, "energy_of_adding_the_first_eV": {"r²SCAN+rVV10": -1.02, "rev-vdW-DF2": -0.89, "optB88-vdW": -1.01, "HSE06-D3(BJ)": -1.08, "ωB97M-V": -1.03, "spread": "0.19 eV (19%)"}, "loss_by_heat": {"equation": "C₃H₉OSi* + H* → C₃H₁₀OSi", "note": "In r²SCAN+rVV10 its top is crossed far faster than this, and the rate is set by the escape of what leaves.", "reaction_energy_with_the_by_product_adsorbed_eV": {"r²SCAN+rVV10": 0.79, "rev-vdW-DF2": 0.72, "optB88-vdW": 0.72, "HSE06-D3(BJ)": 0.78, "ωB97M-V": 0.82, "spread": "0.10 eV (13%)"}, "reaction_energy_with_the_by_product_in_the_gas_eV": {"r²SCAN+rVV10": 2.28, "rev-vdW-DF2": 2.02, "optB88-vdW": 2.25, "HSE06-D3(BJ)": 2.31, "ωB97M-V": 2.36, "spread": "0.34 eV (15%)"}, "vibrations": "calculated", "log10_rate_per_molecule_per_second": {"r²SCAN+rVV10": [-2.8, 1.8, 4.7], "rev-vdW-DF2": [-0.3, 3.8, 6.3], "optB88-vdW": [2.0, 4.9], "HSE06-D3(BJ)": [-3.1, 1.6, 4.5], "ωB97M-V": [-3.6, 1.2, 4.2]}}, "loss_by_H₂": {"equation": "C₃H₉OSi* + H₂ → C₃H₁₀OSi + H*", "reaction_energy_with_the_by_product_in_the_gas_eV": {"r²SCAN+rVV10": 2.01, "rev-vdW-DF2": 1.93, "optB88-vdW": 2.15, "HSE06-D3(BJ)": 1.98, "ωB97M-V": 1.98, "spread": "0.22 eV (11%)"}, "vibrations": "calculated", "log10_rate_per_molecule_per_second": {"r²SCAN+rVV10": [-12.2, -8.9, -6.7], "rev-vdW-DF2": [-12.3, -8.9, -6.8], "optB88-vdW": [-12.9, -9.3, -7.1], "HSE06-D3(BJ)": [-12.2, -8.8, -6.7], "ωB97M-V": [-13.1, -9.6, -7.3], "spread": [0.9, 0.8, 0.6]}}}}, "precursor_on_a_full_layer": {"Ir(111)": {"note": "These take the layer as given, though r²SCAN+rVV10 doesn't show it to stay at 250 or 400 or 550 °C.", "cell": "1.59 nm², with 163 atoms in the slab and its layer, 2×2 k-points and a cutoff of 570 eV", "whole_molecule": {"held_by": "bonding of its O to the face's Ir", "shortest_distances_Å": {"its O to the face's Ir": 2.03}, "height_of_its_Mo_above_the_undisturbed_layer's_highest_heavy_atom_Å": -1.1, "bader_charge_of_the_bound_molecule_e": -0.73, "binding_energy_eV": {"r²SCAN+rVV10": -1.01, "rev-vdW-DF2": -0.59, "optB88-vdW": -0.8, "spread": "0.42 eV (42%)"}, "vibrations": "estimated", "desorption": {"log10_prefactor_per_second_at_400_C": 17.9, "log10_rate_constant_per_second": {"r²SCAN+rVV10": [8.9, 10.9, 12.2], "rev-vdW-DF2": [12.9, "at once", "at once"], "optB88-vdW": [10.9, 12.5, "at once"], "spread": [4.0, null, null]}}}, "other_reactions": [{"equation": "[C₅H₁₄NSi]* + MoO₂Cl₂ → Cl* + [C₅H₁₄NSi]MoO₂Cl*, where the inhibitor's group is in square brackets", "doubts": ["Some of these results are doubtful; see the notes after them."], "notes_on_the_results": {"doubts": ["At 400 °C its product mostly falls back.", "Its saddle wasn't followed down to the reactants and the products."]}}]}, "HfO₂": {"note": "These take the layer as given, though r²SCAN+rVV10 doesn't show it to stay at 400 or 550 °C.", "cell": "1.19 nm², with 141 atoms in the slab and its layer, 1×1 k-points and a cutoff of 540 eV", "not_searched": ["The clean face's reaction O–H* + MoO₂Cl₂ → O–MoOCl₂(OH)* wasn't searched here."], "whole_molecule": {"held_by": "bonding of its Mo to the face's O and hydrogen bonding of its O to the face's H", "shortest_distances_Å": {"its O to the face's H": 1.75, "its Mo to the face's O": 2.07}, "height_of_its_Mo_above_the_undisturbed_layer's_highest_heavy_atom_Å": -3.2, "bader_charge_of_the_bound_molecule_e": -0.25, "binding_energy_eV": {"r²SCAN+rVV10": -1.19, "rev-vdW-DF2": -0.83, "optB88-vdW": -1.09, "HSE06-D3(BJ)": -1.43, "spread": "0.60 eV (50%)"}, "vibrations": "estimated", "desorption": {"log10_prefactor_per_second_at_400_C": 17.8, "log10_rate_constant_per_second": {"r²SCAN+rVV10": [6.8, 9.2, 10.8], "rev-vdW-DF2": [10.3, 12.0, 13.0], "optB88-vdW": [7.7, 10.0, 11.4], "HSE06-D3(BJ)": [4.5, 7.5, 9.4], "spread": [5.8, 4.5, 3.6]}}}, "fastest_reaction_by_r²SCAN+rVV10_at_400_C": {"equation": "O–H* + MoO₂Cl₂ → O–MoO₂Cl* + HCl", "doubts": ["Some of these results are doubtful; see the notes after them."], "sort": "exchange of its Cl with the face's O–H", "lengths_at_its_top_Å": {"O–H, parting": 2.22, "H–Cl, forming": 1.3, "Mo–O, forming": 1.89}, "reaction_energy_with_the_by_product_in_the_gas_eV": {"r²SCAN+rVV10": -0.33, "rev-vdW-DF2": -0.16, "optB88-vdW": -0.36, "HSE06-D3(BJ)": -0.64, "spread": "0.48 eV (145%)"}, "vibrations": "calculated and from the clean face and estimated", "log10_prefactor_per_second_at_400_C": 13.2, "notes_on_the_results": {"doubts": ["Its saddle wasn't followed down to the reactants and the products.", "In the learned potential its products didn't keep the equation's bonds while they lay together on the surface, so only their energy apart is given.", "Other bonds changed too, or an inhibitor was pushed up, and the energies include that."]}}, "other_reactions": [{"equation": "MoO₂Cl₂ → MoO₂Cl* + Cl*", "doubts": ["Some of these results are doubtful; see the notes after them."], "notes_on_the_results": {"doubts": ["At 400 °C its product mostly falls back.", "Other bonds changed too, or an inhibitor was pushed up, and the energies include that."]}}, {"equation": "O–[C₃H₉Si]* + MoO₂Cl₂ → O–MoOCl₂(O[C₃H₉Si])*, where the inhibitor's group is in square brackets", "doubts": ["Some of these results are doubtful; see the notes after them."], "notes_on_the_results": {"doubts": ["At 400 °C its product mostly falls back.", "Its saddle wasn't followed down to the reactants and the products."]}}]}}, "precursor_on_a_layer_with_one_molecule_missing": {"Ir(111)": {"note": "These take the layer as given, though r²SCAN+rVV10 doesn't show it to stay at 250 or 400 or 550 °C.", "cell": "1.59 nm², with 142 atoms in the slab and its layer, 2×2 k-points and a cutoff of 570 eV", "not_searched": ["No further reaction was searched, since in the learned potential the precursor reacts freely with the face itself."], "whole_molecule": {"held_by": "bonding of its Mo to the face's Ir, bonding of its O to the face's Ir and bonding of its Cl to the face's Ir", "shortest_distances_Å": {"its Cl to the face's Ir": 2.42, "its O to the face's Ir": 2.05, "its Mo to the face's Ir": 2.45}, "height_of_its_Mo_above_the_undisturbed_layer's_highest_heavy_atom_Å": -2.6, "bader_charge_of_the_bound_molecule_e": -0.66, "binding_energy_eV": {"r²SCAN+rVV10": -2.59, "rev-vdW-DF2": -2.04, "optB88-vdW": -2.07, "spread": "0.55 eV (21%)"}, "vibrations": "estimated", "desorption": {"log10_prefactor_per_second_at_400_C": 17.9, "log10_rate_constant_per_second": {"r²SCAN+rVV10": [-6.4, -0.9, 2.5], "rev-vdW-DF2": [-1.0, 3.2, 5.9], "optB88-vdW": [-1.4, 3.0, 5.7], "spread": [5.4, 4.1, 3.4]}}}, "fastest_reaction_by_r²SCAN+rVV10_at_400_C": {"equation": "MoO₂Cl₂ → MoO₂Cl* + Cl*", "doubts": ["Some of these results are doubtful; see the notes after them."], "sort": "scission of its Mo–Cl bond", "lengths_at_its_top_Å": {"Mo–Cl, parting": 3.58}, "reaction_energy_eV": {"r²SCAN+rVV10": -2.79, "rev-vdW-DF2": -2.17, "optB88-vdW": -2.16, "spread": "0.63 eV (23%)"}, "vibrations": "from the clean face and estimated", "log10_prefactor_per_second_at_400_C": 13.2, "notes_on_the_results": {"doubts": ["By r²SCAN+rVV10 at 400 °C its product mostly falls back, so its rate rests on the assumed further step, and would be higher if that is quicker, as when its parts move apart on the metal or one of them desorbs."]}}}, "HfO₂": {"note": "These take the layer as given, though r²SCAN+rVV10 doesn't show it to stay at 400 or 550 °C.", "cell": "1.19 nm², with 129 atoms in the slab and its layer, 1×1 k-points and a cutoff of 540 eV", "doubts": ["Some of these results are doubtful; see the notes after them."], "not_searched": ["The clean face's reaction O–H* + MoO₂Cl₂ → O–MoOCl₂(OH)* wasn't searched here."], "whole_molecule": {"held_by": "bonding of its Mo to the face's O, bonding of its O to the face's Hf and hydrogen bonding of its Cl to the face's H", "shortest_distances_Å": {"its Mo to the face's O": 2.08, "its O to the face's Hf": 2.37}, "height_of_its_Mo_above_the_undisturbed_layer's_highest_heavy_atom_Å": -3.4, "bader_charge_of_the_bound_molecule_e": -0.22, "binding_energy_eV": {"r²SCAN+rVV10": -1.61, "rev-vdW-DF2": -1.21, "optB88-vdW": -1.47, "HSE06-D3(BJ)": -1.74, "spread": "0.53 eV (33%)"}, "vibrations": "estimated", "desorption": {"log10_prefactor_per_second_at_400_C": 18.7, "log10_rate_constant_per_second": {"r²SCAN+rVV10": [3.4, 6.8, 9.0], "rev-vdW-DF2": [7.2, 9.8, 11.4], "optB88-vdW": [4.7, 7.8, 9.8], "HSE06-D3(BJ)": [2.1, 5.8, 8.1], "spread": [5.1, 4.0, 3.3]}}}, "fastest_reaction_by_r²SCAN+rVV10_at_400_C": {"equation": "O–H* + MoO₂Cl₂ → O–MoO₂Cl* + HCl", "sort": "exchange of its Cl with the face's O–H", "lengths_at_its_top_Å": {"O–H, parting": 1.11, "H–Cl, forming": 1.7, "Mo–O, forming": 1.92}, "reaction_energy_with_the_by_product_in_the_gas_eV": {"r²SCAN+rVV10": -0.74, "rev-vdW-DF2": -0.57, "optB88-vdW": -0.72, "HSE06-D3(BJ)": -0.94, "spread": "0.37 eV (50%)"}, "desorption_barrier_of_the_by_product_eV": {"r²SCAN+rVV10": 0.41, "rev-vdW-DF2": 0.37, "optB88-vdW": 0.47, "HSE06-D3(BJ)": 0.44, "spread": "0.10 eV (24%)"}, "vibrations": "calculated and from the clean face and estimated", "log10_prefactor_per_second_at_400_C": 13.2}, "other_reactions": [{"equation": "MoO₂Cl₂ → MoO₂Cl* + Cl*", "doubts": ["Some of these results are doubtful; see the notes after them."], "notes_on_the_results": {"doubts": ["Its top is a constrained structure, and no saddle.", "At 400 °C its product mostly falls back.", "No top was located before its product, and none is given. A constrained structure beyond that product stands in for one in its rates, which would be about the same without it.", "Other bonds changed too, or an inhibitor was pushed up, and the energies include that."]}}, {"equation": "O–[C₃H₉Si]* + MoO₂Cl₂ → O–MoOCl₂(O[C₃H₉Si])*, where the inhibitor's group is in square brackets", "r²SCAN+rVV10": {"reaction_energy_eV": -1.46}}], "notes_on_the_results": {"doubts": ["D3's coefficients for Mo switch near these structures, by a step of about 0.12 eV for each such atom, so HSE06-D3(BJ)'s values are less sure."]}}}, "comparison": {"about": "These are calculated steps on ideal slabs, and no forecast of whether or where a film grows, even where the methods agree. A rule that we built on such steps called 22 of 50 published cases of selective deposition rightly (44%), where always saying “no selectivity” gets 25. What follows comes from the same states as the rates above. The precursor's uptake is how often an empty site gains it for at least a second. Where the bound molecule stays that long, every collision is assumed to count, less any that a calculated saddle before that state turns back. Otherwise it's the collisions times the chance of its likeliest reaction that leaves its central atom there. It has a range where a product can fall back or carry that atom off, or where the whole molecule, if it ignored its neighbours, would fill most sites but leaves within a second, as the further step that uses that state up takes a second or no time. Where r²SCAN+rVV10 has a by-product leave within that second, its calculated exit is the further step, and gives no range. By our own criterion the inhibitor stays where a lone molecule takes the layer's form within 100 s at 100 Pa, and then can't return to the gas within a second. A form that loses an H to a metal, or an acidic one to a bare metallic nitride's N or a metal's adsorbed O (whose hop to the metal is assumed), stays instead unless it's over 0.2 eV uphill in free energy, with that H adsorbed or gone as H₂ at 0.1 Pa, and always where we lack the H's energy. The layer is then taken to be complete, unless heat removes one of its molecules, or takes one over the top of a scission on a metal (other than a β hydrogen's), within a second, which may only thin it, and the precursor then has no rate. Nor has it where a form that wouldn't last crosses such a top, or loses one of two fragments other than H, sooner than it returns to the gas. Otherwise, where no form stays the surface is taken to be clean, though a few molecules may still break there, and where only another form does, whose layer wasn't calculated, the precursor has no rate. A layer is full by our own cut-off on what a further molecule gains, and a missing molecule's site is as it was before the inhibitor came. Further bonds, cross-links and reactions of a molecule's leftover ligands are left out, and only a few sorts of loss were searched. A form that has given off a by-product is assumed not to return, though on a hydroxylated oxide it might, by taking a neighbouring OH's proton.", "the_inhibitor's_fate": {"Ir(111)": {"note": "These leave out a possible way of decomposing, which wasn't searched.", "r²SCAN+rVV10": ["thins or decomposes", "thins or decomposes", "thins or decomposes"], "rev-vdW-DF2": ["thins or decomposes", "thins or decomposes", "thins or decomposes"], "optB88-vdW": ["thins or decomposes", "thins or decomposes", "thins or decomposes"]}, "HfO₂": {"r²SCAN+rVV10": ["stays", "thins or decomposes", "thins or decomposes"], "rev-vdW-DF2": ["stays", "thins or decomposes", "thins or decomposes"], "optB88-vdW": ["stays", "thins or decomposes", "thins or decomposes"], "HSE06-D3(BJ)": ["stays", "thins or decomposes", "thins or decomposes"], "ωB97M-V": ["stays", "thins or decomposes", "thins or decomposes"]}}, "log10_of_the_precursor's_uptake_on_Ir(111)_over_that_on_HfO₂": {"without the inhibitor": {"r²SCAN+rVV10": [0.0, 0.0, "-2.1 to 0.0"], "rev-vdW-DF2": [-0.1, "-3.4 to 0.0", "-5.8 to 0.1"], "optB88-vdW": [-0.3, "-3.9 to 0.0", "-6.3 to 0.0"], "spread": [0.3, 3.9, 4.2]}}, "at_400_C": {"the inhibitor": "By r²SCAN+rVV10, on Ir(111) the inhibitor thins or decomposes, and on HfO₂ it thins or decomposes. On Ir(111) the layer's form lasts only if the H that it loses is carried off. On Ir(111) heat breaks up a better-held molecule of the layer in very roughly 10^-10 s (SiC₅H₁₄N* → SiC₄H₁₂N* + CH* + H*, -1.1 eV), though its fragments may rejoin. What that leaves can differ from the calculated gap. On HfO₂ heat removes a better-held molecule of the layer in about 10^-2 s (C₃H₉OSi* + H* → C₃H₁₀OSi, +2.3 eV). What that leaves can differ from the calculated gap.", "without the inhibitor": "By r²SCAN+rVV10, on Ir(111) the precursor is taken up by reacting (MoO₂Cl₂ → MoO₂Cl* + Cl*), at about 10^4 s⁻¹. On Ir(111) that uptake is an empty site's, but most sites hold the whole molecule, and so react at about 10^3 s⁻¹. On Ir(111) part of that reaction's way has no calculated top, so the rate may be too high. On HfO₂ the precursor is taken up by reacting (O–H* + MoO₂Cl₂ → O–MoO₂Cl* + HCl), at very roughly 10^4 s⁻¹. On HfO₂ the top is approximate, so the rate is rough. Its calculated uptake is within tenfold on the two by r²SCAN+rVV10, but left undecided between the two by rev-vdW-DF2 and optB88-vdW. It's over 1 s⁻¹ on both by all 3 methods."}}}